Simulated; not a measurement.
{"formula": "GdSbO2Br2", "space_group": "P4mm", "property": "effective masses", "method": {"name": "r²SCAN+rVV10 without spin–orbit coupling or phonons, as the bare bands' conductivity masses, averaged over each edge's carriers at 300 K", "program": "The DFT code and BoltzTraP2 26.3.1", "known_error": "We have no test on magnets, whose masses depend strongly on the functional."}, "notes": ["A carrier's mass is the harmonic mean over directions.", "The distance to the next band is the least at one k-point, among the states within 0.1 eV of the edge.", "Spin–orbit coupling on its heavy atoms can change the masses markedly.", "The moments are held in their order, which a real crystal may have lost at 300 K. Another order, even of nearly the same energy, can halve or double a heavy mass.", "The remaining notes are on the crystal's structure and ground state.", "The gap in r²SCAN+rVV10 is typically 20 to 30% too narrow, by our tests.", "r²SCAN+rVV10 can choose the wrong magnetic order, or give one to a crystal that really has none."], "caution": "The crystal's structure or ground state is in some doubt; see the notes after the results.", "values": {"electron_mass_mₑ": 0.31, "electron_masses_by_direction_mₑ": {"in the ab plane": 0.26, "along c": 0.48}, "electron_density_of_states_mass_mₑ": 0.31, "effective_density_of_conduction_states_at_300_K_per_cm3": 4.3e+18, "distance_to_the_next_conduction_band_of_its_spin_eV": 1.0, "hole_mass_mₑ": 1.3, "hole_masses_by_direction_mₑ": {"in the ab plane": 0.88, "along c": 9.9}, "hole_density_of_states_mass_mₑ": 4.9, "effective_density_of_valence_states_at_300_K_per_cm3": 2.8e+20, "distance_to_the_next_valence_band_of_its_spin_eV": 0.0}, "structure": {"cell": {"a": 3.846, "c": 7.946}, "sites": [["Gd", "1a", 0, 0, 0], ["Sb", "1b", 0.5, 0.5, 0.2985], ["O", "2c", 0.5, 0, 0.1556], ["Br", "1a", 0, 0, 0.5065], ["Br", "1b", 0.5, 0.5, 0.815]], "relaxed_in": "r²SCAN+rVV10", "starting_structure": "a calculated one, made by putting other elements into a structure from the Materials Project or the Crystallography Open Database and relaxing it with the learned potential PET-OMat"}, "ground_state": {"method": "r²SCAN+rVV10", "program": "dft", "energy_above_hull_meV_per_atom": 24, "magnetic_order": "antiferromagnetic"}, "notes_on_the_results": {"notes": ["Two bands of one spin meet at the valence top, to within 5 meV.", "The magnetic cell is twice as large as the crystal's primitive cell. That folds the bands, so the next band can be the same one, brought from another wavevector.", "The remaining notes are on the crystal's structure and ground state.", "The crystal's relaxation moved far from the starting structure."]}, "run_times": {"this_property": ["r²SCAN+rVV10 single point with band energies, 6 runs (12 atoms, 150 k-points, spin-polarised): from 22 s (bands at 32 k-points) to 57 s (bands at 254 k-points) on 16 vCPUs (Intel Xeon), summing to 4.5 min.", "r²SCAN+rVV10 single point with band energies (12 atoms, 150 k-points, bands at 1 k-point, spin-polarised): 32 s on 4 vCPUs (Intel Xeon).", "BoltzTraP2, band interpolation and Boltzmann transport (12 atoms, 6 bands, 670 irreducible k-points): 11 s on 4 vCPUs (AMD EPYC).", "Together these used 74 vCPU-minutes."]}}